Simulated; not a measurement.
{"formula": "Au4GeBi5", "space_group": "C2/m", "property": "plasma frequency and Fermi velocity", "method": {"name": "r²SCAN+rVV10", "program": "The DFT code and BoltzTraP2 26.3.1", "known_error": "In our tests on 28 metals, its plasma frequencies missed the measured ones by 13% in the median and were mostly too high, most of all in the magnets Fe and FeSn, at 1.7 and 2.6 times the measured."}, "notes": ["BoltzTraP2 interpolated the bands from 1662 irreducible k-points. The sums over the Fermi surface are at 300 K, without spin–orbit coupling. The plasma frequency is Drude's, unscreened. All electrons are taken to have one mean free path λ, which isn't calculated. Correlations that make electrons heavier are left out."], "structure": {"cell": {"a": 16.565, "b": 4.181, "c": 7.355, "beta": 89.19}, "sites": [["Au", "4i", 0.1556, 0, 0.8992], ["Au", "4i", 0.4875, 0, 0.2166], ["Ge", "2a", 0, 0, 0], ["Bi", "2c", 0, 0, 0.5], ["Bi", "4i", 0.3273, 0, 0.3771], ["Bi", "4i", 0.3349, 0, 0.8307]], "relaxed_in": "r²SCAN+rVV10", "starting_structure": "a calculated one from the Alexandria database"}, "values": {"plasma_frequency_eV": 5.43, "rms_fermi_velocity_1e5_m_per_s": 8.14, "resistivity_times_mean_free_path_1e-16_ohm_m2": 14.4, "lowest_plasma_frequency_eV": 4.53, "highest_plasma_frequency_eV": 6.12, "resistivity_times_mean_free_path_along_best_axis_1e-16_ohm_m2": 11.6, "resistivity_times_mean_free_path_along_worst_axis_1e-16_ohm_m2": 19.7}, "ground_state": {"method": "r²SCAN+rVV10", "program": "dft", "energy_above_hull_meV_per_atom": 107, "magnetic_order": "none"}, "notes_on_the_results": {"notes": ["The plasma frequency is 6.12 eV at 12° from c, 5.54 along b and 4.53 at 12° from the normal to the bc plane, with a root mean square of 5.43. On their own k-mesh, these sums have 0.43 states per eV and atom at the Fermi level.", "The resistivity times λ is 11.6 × 10⁻¹⁶ Ω m² at 12° from c, 13.9 along b and 19.7 at 12° from the normal to the bc plane, with a harmonic mean of 14.4."]}, "run_times": {"this_property": ["r²SCAN+rVV10 single point with band energies, 8 runs (10 atoms, 200 k-points): from 15 s (bands at 104 k-points) to 39 s (bands at 320 k-points) on 16 vCPUs (Intel Xeon), summing to 4.1 min.", "BoltzTraP2, band interpolation and Boltzmann transport, 4 runs (10 atoms, 8 bands): from 7 s (104 irreducible k-points) to 19 s (1,662 irreducible k-points) on 4 vCPUs (Intel Xeon), summing to 47 s.", "Together these used 69 vCPU-minutes."]}}